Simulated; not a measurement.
{"formula": "Sc2NbRh5", "space_group": "Pbam", "property": "Bader charges", "method": {"name": "r²SCAN, with Bader's analysis of the density", "program": "our DFT code", "known_error": "In our tests on over 100 crystals, our DFT code's and VASP's mean charges of an element differed by 0.01 e in the median, and by about 0.3 e at most, in perchlorates, where our DFT code's match a calculation with all the electrons."}, "notes": ["Sites are numbered by element in the order of the structure's list, and are given only where an element's atoms differ by 0.05 e or more.", "A Bader charge is not an oxidation state: in a salt it's usually smaller, and in an alloy it also counts how the atoms share the space.", "Our own script averages the atoms' charges, and gives any maximum of the density on a bond between two like atoms of a non-metal or metalloid to those atoms.", "Electrons between the atoms, as in an electride, count as an atom's unless the density has a maximum there."], "values": {"mean_charges_e": {"Sc": 1.59, "Nb": 1.36, "Rh": -0.91}, "charges_of_unlike_sites_e": {"Rh1": -0.93, "Rh2": -0.99, "Rh3": -0.81}, "mean_basin_volumes_Å3": {"Sc": 9.6, "Nb": 12.7, "Rh": 18.6}}, "structure": {"cell": {"a": 5.523, "b": 10.578, "c": 4.273}, "sites": [["Sc", "4g", 0.1502, 0.3558, 0], ["Nb", "2b", 0, 0, 0.5], ["Rh", "2d", 0, 0.5, 0.5], ["Rh", "4g", 0.1737, 0.1047, 0], ["Rh", "4h", 0.1088, 0.7638, 0.5]], "relaxed_in": "r²SCAN", "starting_structure": "a calculated one from the Alexandria database"}, "ground_state": {"method": "r²SCAN", "program": "our DFT code", "energy_above_hull_meV_per_atom": 70, "magnetic_order": "none"}, "run_times": {"this_property": ["Our DFT code, r²SCAN single point with Bader charges (16 atoms, 378 k-points): 30 s on 16 vCPUs (Intel Xeon)."]}}